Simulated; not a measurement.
{"formula": "ErIr3B2", "space_group": "P6/mmm", "property": "electron–phonon coupling and superconductivity", "method": {"name": "Harmonic phonons and their coupling to the electrons by linear response in r²SCAN, without spin–orbit coupling, and then the isotropic Eliashberg equations, with an assumed μ* of 0.13, the conventional value (arXiv:cond-mat/9604124), which we take at the phonons' root mean square energy", "program": "our DFT code", "known_error": "In our tests on 39 superconductors it gave 0.3 to 5.5 times the measured transition temperature, and typically 1.3 times, on 20 its λ was typically 1.5 times the value inferred from experiment, and a few metals that hardly superconduct, or don't, got transitions of up to 12 K, but no crystal in those tests has 4f moments."}, "notes": ["The mesh of phonons stands for a supercell 12 Å wide. The electrons' smearing of 0.4 eV, with which the phonons were calculated, can hide a weak charge-density wave. For the sums over the Fermi surface, the phonons and their coupling were interpolated onto a much denser mesh.", "The 4f moments of Er, which would break the pairs and could remove any transition, are left out. Spin–orbit coupling is left out, which may matter with Ir.", "Our own script gets the gap at 0 K, which is Δ and not 2Δ, from the isotropic transition by Mitrović's fit, the coherence length from that gap, and the penetration depth from λ and the plasma energy, as means over directions for a crystal without defects.", "The remaining notes are on the crystal's structure and ground state.", "Er is calculated as trivalent, with its 4f electrons held in the core, so their moment and levels are left out. Its PAW file is pslibrary's, regenerated with an added f projector that was set by agreement with VASP.", "The ground state's values with spin–orbit coupling are our DFT code's without it, plus the changes that VASP finds in r²SCAN, since our DFT code can't add it with our PAW files that hold 4f electrons in the core."], "values": {"electron_phonon_coupling_lambda": 1.08, "lambda_by_the_element_that_moves": {"Er": 0.17, "Ir": 0.79, "B": 0.13}, "three_lowest_branches_share_of_lambda_percent": 62, "most_strongly_coupled_share_of_the_zone_that_gives_half_of_lambda_percent": 26, "superconducting_temperature_without_4f_moments_K": 6.7, "superconducting_temperature_at_other_mu_star_without_4f_moments_K": {"0.10": 8.0, "0.16": 5.6}, "superconducting_temperature_anisotropic_without_4f_moments_K": 8.0, "superconducting_temperature_by_mcmillans_formula_without_4f_moments_K": 7.3, "superconducting_temperature_by_allen_and_dynes_formula_without_4f_moments_K": 7.8, "superconducting_gap_without_4f_moments_meV": 1.1, "gap_spread_without_4f_moments_percent": 93, "london_penetration_depth_without_4f_moments_nm": 64, "coherence_length_without_4f_moments_nm": 51, "sommerfeld_coefficient_with_phonon_enhancement_mJ_per_K2_per_mol_of_formula_units": 8.9, "states_of_both_spins_at_fermi_level_per_eV_per_atom": 0.3, "plasma_energy_eV": 4.4, "root_mean_square_fermi_speed_1e6_m_per_s": 0.57, "coupling_weighted_logarithmic_mean_phonon_energy_meV": 9.2, "coupling_weighted_root_mean_square_phonon_energy_meV": 20, "lambda_times_mean_square_phonon_energy_meV2": 450, "phonon_energy_below_which_half_of_lambda_lies_meV": 7.2, "highest_phonon_energy_meV": 91}, "structure": {"cell": {"a": 5.426, "c": 3.115}, "sites": [["Er", "1a", 0, 0, 0], ["Ir", "3g", 0.5, 0, 0.5], ["B", "2c", "1/3", "2/3", 0]], "relaxed_in": "r²SCAN", "starting_structure": "a calculated one from the Materials Project"}, "ground_state": {"method": "r²SCAN", "program": "our DFT code", "energy_above_hull_meV_per_atom": 5, "magnetic_order_without_4f_moments": "none"}, "notes_on_the_results": {"notes": ["The anisotropic transition temperature is from equations that let the gap vary over the Fermi surface, and follow the density of states away from the Fermi level. At a quarter of that temperature, the middle 90% of the states at the Fermi level have gaps of 0.70 to 1.82 meV, a spread of 93% of their mean.", "With an eighth of the points on the mesh for the Fermi surface, λ comes out within 1%, and the transition within 0.1 K. The density of states on the mesh for the Fermi surface is 4% above the converged one, so λ is probably about as much too high. The figure that is given for the states at the Fermi level is the converged one, and not the mesh's. The phonons' own mesh wasn't refined. At q = (0.5, 0, 0) and q = (0.5, 0, 0.5) in the reciprocal axes of the cell that is given, where a distortion would double the primitive cell, the phonons are merely interpolated, so an instability there could be missed."]}, "run_times": {"this_property": ["Our DFT code, r²SCAN single point, 2 runs (6 atoms): 8 s (200 k-points) and 12 s (1,296 k-points) on 4 vCPUs (Intel Xeon).", "Our DFT code, r²SCAN relaxation (6 atoms, 588 k-points, 4 steps): 16 s on 4 vCPUs (Intel Xeon).", "Our DFT code, r²SCAN DFPT electron–phonon coupling with its ground state, Boltzmann resistivity and Eliashberg equations (6 atoms, 972 k-points, 36-point q-mesh, 18,432-point fine k- and q-mesh): 15 min on 60 vCPUs (Intel Xeon).", "Together these used 15 vCPU-hours."]}}